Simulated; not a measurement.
{"formula": "Ba3YMo2O9", "space_group": "Cm", "property": "Bader charges", "method": {"name": "r²SCAN+U (U = 2.7 eV on Mo), with Bader's analysis of the density", "program": "our DFT code", "known_error": "In our tests on over 100 crystals, our DFT code's and VASP's mean charges of an element differed by 0.01 e in the median, and by about 0.3 e at most, in perchlorates, where our DFT code's match a calculation with all the electrons."}, "notes": ["Sites are numbered by element in the order of the structure's list, and are given only where an element's atoms differ by 0.05 e or more.", "A Bader charge is not an oxidation state: in a salt it's usually smaller, and in an alloy it also counts how the atoms share the space.", "Our own script averages the atoms' charges, and gives any maximum of the density on a bond between two like atoms of a non-metal or metalloid to those atoms.", "The remaining notes are on the crystal's structure and ground state.", "The gap in r²SCAN+U may be too narrow, but a U on Mo or W can also open a gap in a crystal that is really a metal.", "r²SCAN+U can choose the wrong magnetic order, or give one to a crystal that really has none.", "With a U, an order of the d orbitals can distort a crystal far more than it really does."], "structure": {"cell": {"a": 10.206, "b": 5.887, "c": 7.222, "beta": 90.05}, "sites": [["Ba", "2a", 0, 0, 0], ["Ba", "2a", 0.3293, 0, 0.3373], ["Ba", "2a", 0.664, 0, 0.6736], ["Y", "2a", 0.9982, 0, 0.5045], ["Mo", "2a", 0.3306, 0, 0.8421], ["Mo", "2a", 0.664, 0, 0.164], ["O", "2a", 0.169, 0, 0.6811], ["O", "2a", 0.5115, 0, 0.0056], ["O", "2a", 0.8158, 0, 0.3196], ["O", "4b", 0.0826, 0.2643, 0.3204], ["O", "4b", 0.2501, 0.2487, 0.0067], ["O", "4b", 0.4074, 0.2371, 0.6832]], "relaxed_in": "r²SCAN+U (U = 2.7 eV on Mo)", "starting_structure": "a calculated one from the Alexandria database"}, "values": {"mean_charges_e": {"Ba": 1.58, "Y": 2.18, "Mo": 2.48, "O": -1.32}, "charges_of_unlike_sites_e": {"Mo1": 2.35, "Mo2": 2.61, "O1": -1.36, "O2": -1.27, "O3": -1.3, "O4": -1.33, "O5": -1.31, "O6": -1.34}, "mean_basin_volumes_Å3": {"Ba": 22.3, "Y": 11.7, "Mo": 9.8, "O": 13.2}}, "ground_state": {"method": "r²SCAN+U", "program": "our DFT code", "energy_above_hull_meV_per_atom": 0, "magnetic_order": "antiferromagnetic"}, "notes_on_the_results": {"notes": ["The remaining notes are on the crystal's structure and ground state.", "The crystal's relaxation began in space group P-3m1 with 15 atoms in the primitive cell, and didn't keep that symmetry."]}, "run_times": {"this_property": ["Our DFT code, r²SCAN+U single point with Bader charges (30 atoms, 90 k-points, spin-polarised): 2.5 min on 16 vCPUs (Intel Xeon)."]}}